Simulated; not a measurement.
{"property": "binding energies and charge levels of a defect pair", "host": "α-quartz SiO₂", "formula": "SiO2", "space_group": "P3_221", "defect": "Hf on a site of Si next to Zr on a site of Si", "symbol": "Hf_Si–Zr_Si", "method": "The defects' values and the gaps are calculated by DFT, and not measured. The main ones are the hybrid HSE06's, with PBE0's and r²SCAN's beside them where those were obtained. The program is the DFT code, a plane-wave PAW code, at 420 eV, with one mean-value k-point in each supercell. In every functional the cell is held at r²SCAN's lattice, and the host's sites and the distances between them are r²SCAN's. At each charge r²SCAN relaxed many starts in the small cell (sites, bonds made or broken, spins and random moves), and the best of those in the main cell. HSE06 then relaxed the best few at the charges that might be stable, with further starts where a carrier might settle on one atom. PBE0, whose gap is wider, relaxed HSE06's lowest states again. Charged cells have Kumagai and Oba's correction (Phys. Rev. B 89, 195205), by our own code, with the static permittivity. Band edges are the perfect crystal's in the same functional, a hybrid's from a coarse mesh plus r²SCAN's change to a fine one, and they aren't shifted to the measured gap. As a check of the size, r²SCAN's lowest structures were relaxed again in the large cell. There is no spin–orbit coupling, dispersion term or vibrational energy. Each run's spin is collinear and fixed. Open shells with no net spin were tried only on dangling bonds in a covalent crystal, or where some moments had turned over by themselves. Holes on separate anions were mostly tried only with parallel spins, so their net spin is undecided.", "known_error": "Against 60 measured levels of pairs, most of them in Si and none a deep one in an oxide, this method's HSE06 missed by 0.09 eV on average and by at most 0.42, so close levels or spins may be in the wrong order, and 14 of the 60 came out metastable or at or beyond a band's edge. Against 18 measured binding energies HSE06 missed by 0.21 eV on average and by at most 0.74, nearly always binding too strongly. Other functionals' values weren't checked against measurements. Levels in wide-gap oxides and nitrides are probably less sure, since they move with the share of exact exchange. The large cell moved about 95% of r²SCAN's levels and bindings by 0.09 eV or less, though it tends to move a layered host's further. Searching 61 defects again, with three times the random moves, found a lower state in HSE06 for 5 of them, by 0.2 to 0.5 eV, and at 7 of 183 stable charges.", "definitions": "The two parts are nearest neighbours of their kinds of site, and an interstitial lies beside its partner or on an atom beside it. A binding energy is the separate parts' energy less the pair's, so it's positive where they attract. At a fixed charge the parts share it in the cheapest way that their counted states allow, which may leave a hole (h⁺) or an electron (e⁻) to the crystal. At a given Fermi level each has its own stable charge, and electrons come and go at that level. A neutral defect is the lowest of its neutral state and its charged ones with their carriers given to the crystal, at the band's edge or self-trapped. Each charge has the lowest sites, shape and spin that were found for it, so a level may join states on unlike sites. Levels are thermodynamic. Stable charges, structures and unlabelled values are HSE06's. A level at or just beyond an edge is of a localised state, and may lie inside the real gap, above all where HSE06's is too narrow. Another functional's values are for the same charges, from its own valence band, and may lie outside its own gap. They're left out where no such state was obtained in it, or its lowest isn't counted. A state isn't counted if a carrier has over 30% of its weight spread on the far half of the atoms, so shallow, hydrogen-like levels are missing, and such a donor or acceptor shows as charged across the gap. Nor is one in which the host breaks down at an extreme charge, by joining its anions with more holes than the parts bring or by further atoms leaving their sites, though most that have a milder charge's shape do count, as do most pairs with v_O at +2. Such states weren't searched in full. A state's energy is its cell's less the perfect cell's, with its electrons exchanged at the valence band's top and no reservoir for its atoms. Its nearest atoms are in Å from its middle. An atom's moment is the spin in its share of the cell, which can be a neighbour's dangling bond's. A small v is a vacancy.", "notes_with_values_in_HSE06_unless_they_name_another_method": ["Some of these results are doubtful; see the notes after them."], "band_gap_eV": {"HSE06": 7.78, "PBE0": 8.55, "r2SCAN": 6.6}, "binding_energies": {"at_fixed_charge": [{"reaction": "Hf_Si(0) + Zr_Si(0) + h⁺ → Hf_Si–Zr_Si(+1)", "binding_eV": {"HSE06": 0.41}}, {"reaction": "Hf_Si(0) + Zr_Si(0) → Hf_Si–Zr_Si(0)", "binding_eV": {"HSE06": -0.26, "PBE0": -0.25, "r2SCAN": -0.23, "r2SCAN_in_the_large_cell": -0.24}}, {"reaction": "Hf_Si(0) + Zr_Si(-1) → Hf_Si–Zr_Si(-1)", "binding_eV": {"HSE06": 0.24, "PBE0": 0.24, "r2SCAN": 0.25, "r2SCAN_in_the_large_cell": 0.29}}], "by_fermi_level_in_HSE06": [{"fermi_level": "the valence band's top", "reaction": "Hf_Si(0) + Zr_Si(0) → Hf_Si–Zr_Si(+1) + e⁻", "binding_eV": {"HSE06": 0.41}}, {"fermi_level": "mid-gap", "reaction": "Hf_Si(0) + Zr_Si(0) → Hf_Si–Zr_Si(0)", "binding_eV": {"HSE06": -0.26}}, {"fermi_level": "the conduction band's bottom", "reaction": "Hf_Si(0) + Zr_Si(-1) → Hf_Si–Zr_Si(-1)", "binding_eV": {"HSE06": 0.24}}], "between_neutral_defects_in_HSE06": {"binding_eV": {"HSE06": -0.26}, "with_their_carriers_in_the_crystal": []}}, "stable_charges_in_HSE06": [1, 0, -1], "charge_transition_levels": [{"transition": "(+1/0)", "above_valence_band_eV": {"HSE06": 0.67, "PBE0": 1.07, "r2SCAN": -0.07, "r2SCAN_in_the_large_cell": -0.16}, "below_conduction_band_in_HSE06_eV": 7.11}, {"transition": "(0/-1)", "above_valence_band_eV": {"HSE06": 7.01, "PBE0": 7.41, "r2SCAN": 6.07, "r2SCAN_in_the_large_cell": 6.04}, "below_conduction_band_in_HSE06_eV": 0.77}], "parts_alone": {"Hf_Si": {"stable_charges_in_HSE06": [0], "charge_transition_levels": [], "levels_at_or_just_beyond_an_edge_in_HSE06": [{"transition": "(0/-1)", "above_valence_band_eV": {"HSE06": 7.77, "PBE0": 8.18, "r2SCAN": 6.81, "r2SCAN_in_the_large_cell": 6.85}, "below_conduction_band_in_HSE06_eV": 0.01, "below_conduction_band_in_PBE0_eV": 0.37}]}, "Zr_Si": {"stable_charges_in_HSE06": [0, -1], "charge_transition_levels": [{"transition": "(0/-1)", "above_valence_band_eV": {"HSE06": 7.5, "PBE0": 7.9, "r2SCAN": 6.55, "r2SCAN_in_the_large_cell": 6.57}, "below_conduction_band_in_HSE06_eV": 0.28}]}}, "states": [{"method": "HSE06", "charge": 1, "stable_for_fermi_levels_eV": [0.0, 0.67], "net_spin_μB": 1, "structure": "One Hf lies 0.39 Å from a 4-fold site of Si, with 4 O at 1.90 to 2.08 Å. One Zr lies between the sites, with 6 O at 1.90 to 2.82 Å. A 4-fold site of Si is empty, 2.72 Å from the Hf and 1.13 Å from the Zr. Those two atoms are 3.79 Å apart. Its largest moments, in μB, are 0.89 on O.", "energy_eV": {"HSE06": -18636.437}, "of_which_Kumagai_Oba_correction_eV": 0.667, "nearest_atoms": ["Hf 0.44 1.68 1.29", "Zr -0.15 -1.31 -0.96", "O -0.79 0.21 0.47", "O 1.53 -0.35 -0.76", "O 1.57 2.57 0.05", "O -0.79 -2.31 0.54", "O 1.62 1.14 2.68", "O -0.55 3.06 2.19", "O -1.34 -0.13 -1.93"]}, {"method": "HSE06", "charge": 0, "stable_for_fermi_levels_eV": [0.67, 7.01], "net_spin_μB": 0, "structure": "One Hf lies on a 4-fold site of Si, with 4 O at 1.91 to 1.93 Å. One Zr lies 0.48 Å from a 4-fold site of Si, with 4 O at 1.91 to 1.94 Å. Those two atoms are 3.47 Å apart.", "energy_eV": {"HSE06": -18635.768}, "of_which_Kumagai_Oba_correction_eV": 0, "nearest_atoms": ["Hf 0.40 1.33 1.04", "Zr -0.40 -1.33 -1.04", "O -0.69 -0.09 0.38", "O -0.78 2.67 1.76", "O -1.05 -2.91 -0.14", "O 1.60 0.69 2.41", "O 1.53 2.02 -0.37", "O -1.48 -0.53 -2.43", "O 1.49 -1.11 -1.38"], "next_state_found": {"method": "HSE06", "higher_by_eV": {"HSE06": 0.06}, "net_spin_μB": 0, "structure": "One Zr lies 0.48 Å from a 4-fold site of Si, with 4 O at 1.91 to 1.93 Å. One Hf lies on a 4-fold site of Si, with 4 O at 1.91 to 1.93 Å. Those two atoms are 3.50 Å apart."}}, {"method": "HSE06", "charge": -1, "stable_for_fermi_levels_eV": [7.01, 7.78], "net_spin_μB": 1, "structure": "One Zr lies on a 4-fold site of Si, with 4 O at 1.97 to 2.00 Å. One Hf lies on a 4-fold site of Si, with 4 O at 1.92 to 1.96 Å. Those two atoms are 3.06 Å apart. Its largest moments, in μB, are 0.45 on Zr and 0.21 on Hf.", "energy_eV": {"HSE06": -18628.754}, "of_which_Kumagai_Oba_correction_eV": 0.038, "nearest_atoms": ["Zr -0.36 1.19 0.89", "Hf 0.36 -1.19 -0.89", "O -1.10 0.01 -0.51", "O 1.54 -0.62 -2.33", "O 1.52 -1.97 0.48", "O -0.61 -2.78 -1.53", "O -0.89 2.87 0.01", "O -1.39 0.47 2.41", "O 1.41 1.63 1.72"], "next_state_found": {"method": "HSE06", "higher_by_eV": {"HSE06": 0.04}, "net_spin_μB": 1, "structure": "One Hf lies 0.31 Å from a 4-fold site of Si, with 4 O at 1.94 to 1.97 Å. One Zr lies on a 4-fold site of Si, with 4 O at 1.96 to 1.99 Å. Those two atoms are 3.03 Å apart. Its largest moments, in μB, are 0.40 on Zr and 0.26 on Hf."}}], "search": {"charges_tried": [-2, -1, 0, 1], "r2SCAN_relaxations_in_the_small_cell": 191, "r2SCAN_relaxations_in_the_main_cell": 30, "HSE06_relaxations": 17}, "host_crystal": {"lattice": "relaxed in r²SCAN", "primitive_cell_Å": ["4.9208 0.0000 0.0000", "-2.4604 4.2615 0.0000", "0.0000 0.0000 5.4165"], "atoms_Å": ["Si 2.3079 0.0000 3.6110", "Si -1.1539 1.9987 1.8055", "Si 1.3064 2.2628 0.0000", "O -1.0889 3.1153 2.9720", "O 0.3069 1.7608 1.1665", "O 0.7820 3.6469 4.7775", "O 3.2424 0.6146 2.4444", "O 1.3715 1.1462 4.2499", "O 2.7673 2.5007 0.6389"], "static_permittivity_in_r2SCAN_xx_yy_zz": [4.4, 4.4, 4.6], "supercells": {"small": {"atoms": 72, "nearest_image_Å": 10.1}, "main": {"atoms": 144, "nearest_image_Å": 13, "matrix": [[-2, 1, 0], [-2, -3, 0], [2, 1, 2]], "k_point": [0.23, -0.23, -0.25]}, "large": {"atoms": 288, "nearest_image_Å": 16.9}}}, "notes_on_the_results": {"notes_with_values_in_HSE06_unless_they_name_another_method": ["Hf_Si–Zr_Si(-2) has a state in which atoms of the host have left their sites to take the further electrons, which isn't counted. It would lie under the more positive charges for a Fermi level above 6.84 eV.", "Hf_Si(-2) has a state in which atoms of the host have left their sites to take the further electrons, which isn't counted. It would lie under the more positive charges for a Fermi level above 7.18 eV.", "Zr_Si(-2) has a state in which atoms of the host have left their sites to take the further electrons, which isn't counted. It would lie under the more positive charges for a Fermi level above 7.19 eV."]}, "run_times": ["search of many r²SCAN relaxations, four at a time, in the small cell, 6 runs (72 atoms): 669 to 1,509 s each on 16 vCPUs (AMD EPYC).", "r²SCAN relaxation, in the main cell, 31 runs: 29 to 264 s each on 8 vCPUs (AMD EPYC, Intel Xeon).", "HSE06 band edges, in the primitive cell (9 atoms): 14 s on 32 vCPUs (AMD EPYC).", "r²SCAN band edges, in the primitive cell, 2 runs (9 atoms): 5 to 16 s each on 32 vCPUs (AMD EPYC).", "HSE06 relaxation, in the main cell, 18 runs: 5 to 28 s each on one H100.", "HSE06 relaxation, in the main cell, which ended unfinished: 29 s on one H100.", "r²SCAN relaxation, in the large cell: 27 s on 32 vCPUs (AMD EPYC).", "r²SCAN relaxation, in the large cell, 3 runs: 6 to 10 s each on one H100.", "PBE0 relaxation, in the main cell, 4 runs: 6 to 9 s each on one H100.", "PBE0 band edges, in the primitive cell (9 atoms): 12 s on 32 vCPUs (AMD EPYC)."]}